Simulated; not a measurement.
{"formula": "InBr3", "space_group": "R-3", "property": "point defect", "of": {"defect": "S on Br's site"}, "method": {"name": "r²SCAN+rVV10 supercell at one k-point, searched from several starting structures in PBEsol, corrected for its size, and set against HSE06's band edges", "program": "VASP 6.6.1, with our DFT code for the band edges and the permittivity, and pydefect 0.10.1 for the correction", "known_error": "Twenty-four acceptors' levels were 0.26 eV from measured ones on average, and mostly too deep; formation energies were 0.5 eV off for Schottky and Frenkel pairs, nearly all in halides, and a like calculation of neutral oxygen vacancies was 0.8 eV off."}, "notes": ["Charges from +3 to −1 were calculated, in a supercell of 48 atoms whose images lie 12.0 Å apart. There, at one mean-value k-point, away from Γ, VASP relaxed 18 defect structures with PBEsol, and then, with r²SCAN+rVV10, the best at each charge that the defect held. A relaxation stops, often at its first step in the second functional, once it is predicted to gain under 4 meV more in the first or 8 meV in the second, and that gain is counted. One that runs out of steps may have up to 50 meV left. The size correction (after Kumagai and Oba) uses a static permittivity of 4.3 to 8.5 by axis.", "The remaining notes are on the crystal's structure and ground state.", "The gap of a halide in r²SCAN+rVV10 is typically 25 to 35% too narrow, by our tests."], "caution": "Some of these results are doubtful; see the notes after them.", "values": {"host_band_gap_eV": 3.81, "stable_charges": [3, 1, 0, -1], "transition_levels": [{"charges": "+3/+1", "above_valence_band_eV": 0.5, "below_conduction_band_eV": 3.3}, {"charges": "+1/0", "above_valence_band_eV": 1.21, "below_conduction_band_eV": 2.6}, {"charges": "0/-1", "above_valence_band_eV": 1.86, "below_conduction_band_eV": 1.94}], "formation_energy_with_fermi_level_at_valence_band_top_eV": {"+3": -0.59, "+2": 0.14, "+1": 0.41, "0": 1.62, "-1": 3.48}, "formation_energy_with_fermi_level_in_mid_gap_eV": 1.58, "growth_for_these_energies": {"favours_the_defect": "most", "chemical_potentials_from_elements_at_0_K_eV": {"S": -0.77, "Br": -1.08}, "in_equilibrium_with": ["Br₂ gas at 1000 K and 1 bar", "solid InSBr (structure by analogy)"]}, "unpaired_electrons": {"+3": 0, "+1": 0, "0": 1, "-1": 0}, "capture_of_a_carrier": {"charge_before": 0, "captures": "electron", "zero_phonon_line_eV": 1.94, "relaxation_energy_eV": 0.64, "mean_phonon_energy_meV": 23, "huang_rhys_factor": 28.0, "classical_barrier_to_nonradiative_capture_eV": 0.66, "emission_peak_if_radiative_eV": 1.3, "emission_width_at_300_K_eV": 0.44}}, "structure": {"cell": {"a": 6.721, "c": 18.9}, "sites": [["In", "6c", 0, 0, 0.1662], ["Br", "18f", 0.0011, 0.3467, 0.418]], "relaxed_in": "r²SCAN+rVV10", "starting_structure": "a calculated one from the Open Quantum Materials Database"}, "ground_state": {"method": "r²SCAN+rVV10", "program": "our DFT code", "energy_above_hull_meV_per_atom": 0, "magnetic_order": "none"}, "notes_on_the_results": {"notes": ["Aligned by the mean electrostatic potential, HSE06's valence-band top lies 0.45 eV below r²SCAN+rVV10's, and its conduction-band bottom 0.19 eV above r²SCAN+rVV10's, whose gap is 3.17 eV with the supercell's settings. Unless it is said below, a deep level stays put while those edges move, so its depth changes by that edge's shift.", "The level (+3/+1) takes more than one electron at once (negative U), and there the charge +2 lies 0.23 eV higher.", "At a charge of −1, it has 2 In at 2.43 Å, where Br had 2 In at 2.69 Å. At a charge of 0, with one unpaired electron and 81% of the atoms' spin on one S, it has 2 In at 2.57 Å, where Br had 2 In at 2.69 Å. At a charge of +1, it has 1 Br at 2.22 Å and 2 In at 2.54 to 2.73 Å, where Br had 2 In at 2.69 Å, and lies 1.0 Å off the site, and one Br atom has moved 0.9 Å towards the defect's site. At a charge of +3, it has 2 Br at 2.20 Å, where Br had 2 In at 2.69 Å (of which 2 In are now 4.38 to 5.21 Å away), and lies 2.3 Å off the site.", "At a charge of 0 the defect can capture an electron from the conduction-band bottom, which frees 1.94 eV. The atoms then move, by 3.9 amu^½ Å in mass-weighted distance, and give 0.64 eV to phonons, so the emission peaks at 1.30 eV. Of that relaxation, 0.20 eV is the correction for the cell's size, mostly for the ions' polarisation beyond it. The motion and its forces are only those within the cell. By the forces that set off that motion, the phonons' mean energy is 23 meV, and so the Huang–Rhys factor is 28. That makes the band 0.29 eV wide at half its height in the cold, and 0.44 eV at 300 K. The two states' parabolas cross 0.66 eV up, which is the classical barrier to capture without light. Any error in HSE06's gap passes into these energies. Stiff modes rule the phonons' mean energy, so the Huang–Rhys factor is a lower bound. The electron is taken from its band's edge, though by this method it first traps itself in this crystal, by 0.37 eV, which would lower the zero-phonon line by as much. In our tests in GaN, this method's emission peaks were 0.15 to 0.9 eV too low.", "Br₂ is taken as no richer than at 1000 K and 1 bar, and all else is at 0 K. With the Fermi level less than 0.20 eV above the valence-band top, or less than 0.32 eV below the conduction-band bottom, its energy is below zero, so it would form until it had pushed the Fermi level back.", "The size correction reaches 1.8 eV, so the energy at a charge of +3 is less sure. By this method, the last hole at a charge of +3 is bound hardly more deeply, if at all, than one that traps itself in the perfect crystal, which gains 0.57 eV with its self-interaction avoided. So it may belong or pass to the host, and that charge may not be stable. At a charge of +3 it has moved so far that it is really an interstitial beside a vacancy. Only the nearest neighbours are listed, so longer bonds may be left out. HSE06 often makes so wide a gap too narrow, by a few tenths of an eV or, in the widest, by over 2 eV, so levels may lie further from one edge or both than is given, and one just inside the true gap may be missed. The edges' error also passes into the formation energies of charged states, and of those with a shallow or localised carrier."]}, "run_times": {"this_property": ["Our DFT code, r²SCAN single point, 2 runs (8 atoms): 6 s (50 k-points) and 9 s (196 k-points) on 4 vCPUs (Intel Xeon).", "Our DFT code, r²SCAN single point with band energies, 4 runs (8 atoms): from 6 s (50 k-points, bands at 18 k-points) to 8 s (50 k-points, bands at 41 k-points) on 4 vCPUs (Intel Xeon), summing to 27 s.", "Our DFT code, HSE06 single point with band energies (8 atoms, 25 k-points, bands at 5 k-points): 52 s on 16 vCPUs (Intel Xeon).", "Our DFT code, r²SCAN DFPT Γ-point phonons, permittivity and Born charges with their ground state (8 atoms, 50 k-points, further k-points of its own for the field's response): 34 s on 16 vCPUs (Intel Xeon).", "pydefect, finite-size charge corrections, 21 runs: 2 to 4 s each on 4 vCPUs, summing to 52 s.", "Its runs, timed or not, include those on the perfect crystal, and any on an element, but not those behind its hull of competing phases."]}}